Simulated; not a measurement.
{"formula": "FeNb2O6", "space_group": "P2_1/c", "property": "orbital make-up of the electronic states", "method": {"name": "r²SCAN+U (U = 2.5 eV on Fe), with Löwdin's projections of the states", "program": "our DFT code", "known_error": "In our tests on eleven compounds of Cr to Ni, VASP's U, which acts on other orbitals than our DFT code's, gave the d states 1 to 9 points more of the valence edge, in one made the lowest empty state another band's, and moved the d states' centre up by up to 0.4 eV and the anion's p down by up to 0.6 in the five where those were compared, while another choice of orbitals often changes a share by 10 to 60% of itself."}, "notes": ["Our DFT code projects the states on free atoms' orbitals, made orthogonal by Löwdin's method, and our own script averages over energy, so counts and shares are approximate.", "A shell's centre is the mean energy of the middle 80% of its filled states, over all its element's atoms, and its marks are the means around their 10% and 90% points. Its count includes its share of the bonds, so a formally empty shell has one too.", "What a shell has below the lowest energy that is counted, as in the 2s bands of N, O and F, is left out, so its count can be short.", "Energies are from the valence-band top, and states are counted down to −12 eV. A shell may have gaps between its marks, so its centre is a mean and needn't be a level. Weight in a distant band can pull a mark far out, and the centre too.", "The U lowers the filled states of the shell that it acts on and raises the empty ones, so these figures depend on its size.", "The shares of the highest filled and the lowest empty state are means over any states that are degenerate with them. Those within 0.3 eV can differ, since a flatter band nearby can outweigh that state.", "The rest of the states lies in shells that aren't named, such as most elements' outer s, or in no orbital, as between the atoms. Most metals' empty p shells aren't projected on, so their neighbours' counts and shares take in part of that weight.", "The remaining notes are on the crystal's structure and ground state.", "In our tests on oxides, the gap in r²SCAN with a U missed measured ones by 0.5 eV on average, and was about as often too wide as too narrow.", "r²SCAN+U can choose the wrong magnetic order, or give one to a crystal that really has none.", "With a U, an order of the d orbitals can distort a crystal far more than it really does."], "caution": "The crystal's structure or ground state is in some doubt; see the notes after the results.", "values": {"filled_shells": {"Fe 3d": {"electrons_per_atom": 6.1, "centre_eV": -3.55, "lower_mark_eV": -6.3, "upper_mark_eV": -0.5}, "Nb 4d": {"electrons_per_atom": 2.5, "centre_eV": -5.5, "lower_mark_eV": -6.9, "upper_mark_eV": -3.2}, "O 2p": {"electrons_per_atom": 4.9, "centre_eV": -4.27, "lower_mark_eV": -6.6, "upper_mark_eV": -2.4}}, "shares_within_0.3_eV_of_the_valence_band_top_percent": {"Fe 3d": 90, "O 2p": 6, "Nb 4d": 3, "the rest": 1}, "shares_within_0.3_eV_of_the_conduction_band_bottom_percent": {"Nb 4d": 81, "O 2p": 13, "Fe 3d": 2, "the rest": 4}, "shares_of_the_highest_filled_state_percent": {"Fe 3d": 88, "O 2p": 7, "Nb 4d": 3, "the rest": 1}, "shares_of_the_lowest_empty_state_percent": {"Nb 4d": 86, "O 2p": 10, "the rest": 4}}, "structure": {"cell": {"a": 5.723, "b": 5.254, "c": 15.717, "beta": 109.81}, "sites": [["Fe", "4e", 0.1561, 0.2383, 0.0004], ["Nb", "4e", 0.159, 0.5465, 0.8345], ["Nb", "4e", 0.4952, 0.5433, 0.6642], ["O", "4e", 0.0124, 0.6092, 0.9168], ["O", "4e", 0.1155, 0.6303, 0.2597], ["O", "4e", 0.1948, 0.6089, 0.5826], ["O", "4e", 0.2983, 0.2286, 0.8987], ["O", "4e", 0.4012, 0.1301, 0.2599], ["O", "4e", 0.4803, 0.7287, 0.8971]], "relaxed_in": "r²SCAN+U (U = 2.5 eV on Fe)", "starting_structure": "a calculated one from the Materials Project"}, "ground_state": {"method": "r²SCAN+U", "program": "our DFT code", "energy_above_hull_meV_per_atom": 49, "magnetic_order": "antiferromagnetic", "kind_of_order_is_decided_in_this_method": false}, "notes_on_the_results": {"notes": ["The remaining notes are on the crystal's structure and ground state.", "The crystal's relaxation began in space group P2/c with 36 atoms in the primitive cell, and didn't keep that symmetry.", "The crystal lies 49 meV per atom above another structure of this formula, a measured one (COD 1008356) in space group Pbcn.", "The magnetic order is undecided, since the lowest states are too close to rank with confidence.", "The electrons with a U may settle in several states, and this is the lowest that a search found in this cell."]}, "run_times": {"this_property": ["Our DFT code, r²SCAN+U single point with density of states (72 atoms, 45 k-points, 264-point k-mesh for the density of states, spin-polarised): 38 min on 16 vCPUs (Intel Xeon)."]}}